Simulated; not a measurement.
{"formula": "TmPaSe4", "space_group": "C2/m", "property": "refractive index and optical absorption", "method": {"name": "r²SCAN+rVV10 by independent particles, moved to HSE06's gap, without excitons, local fields, phonons or spin–orbit coupling", "program": "our DFT code", "known_error": "We have no test with 4f electrons held in the core, and in our tests on 54 other crystals with direct gaps over 1.2 eV, it missed the refractive index measured below the gap by 3% on average."}, "notes": ["The onsets share the error of HSE06's gap. In our three tests on gaps that end in an empty f level, HSE06 without spin–orbit coupling lay 0 to 1.1 eV above the measured optical gap.", "Coordinates of k are in the reciprocal axes of the conventional cell.", "The remaining notes are on the crystal's structure and ground state.", "Few compounds of Pa have been made, so a missing competing phase is likelier than usual.", "Tm is calculated as trivalent, with its 4f electrons held in the core, so their moment and levels are left out. Its PAW file is pslibrary's, regenerated with an added f projector that was set by agreement with VASP.", "Tm's empty 4f level may really lie below the conduction band, and narrow the gap.", "The gap in r²SCAN+rVV10 is typically 20 to 30% too narrow, by our tests.", "With spin–orbit coupling a gap in r²SCAN+rVV10 is usually too narrow, so it needn't be nearer the real one than the gap without.", "The ground state's values with spin–orbit coupling are our DFT code's without it, plus the changes that VASP finds in r²SCAN, since our DFT code can't add it with our PAW files that hold 4f electrons in the core."], "caution": "Some of these results are doubtful; see the notes after them.", "structure": {"cell": {"a": 14.205, "b": 4.124, "c": 6.97, "beta": 119.86}, "sites": [["Tm", "2a", 0, 0, 0], ["Pa", "2d", 0, 0.5, 0.5], ["Se", "4i", 0.1245, 0, 0.7863], ["Se", "4i", 0.3785, 0, 0.7045]], "relaxed_in": "r²SCAN+rVV10", "starting_structure": "a calculated one from the Alexandria database"}, "values": {"refractive_index_at_long_wavelengths": 2.59, "electronic_permittivity": 6.69, "refractive_index_at_589_nm": 2.89, "refractive_index_at_589_nm_by_polarisation": {"nearly perpendicular to the bc plane": 2.53, "along b": 3.03, "at 6° from c": 3.08}, "birefringence_at_long_wavelengths": 0.36, "birefringence_at_589_nm": 0.544, "abbe_number": null, "onset_of_direct_absorption_at_1_per_μm_eV": 2.26, "onset_above_band_gap_eV": 0.34, "onset_of_direct_absorption_at_10_per_μm_eV": 2.8, "direct_absorption_at_589_nm_per_μm": 0.01, "efficiency_of_an_ideal_solar_cell_0.5_μm_thick_by_direct_absorption_percent": 14.6}, "ground_state": {"method": "r²SCAN+rVV10", "program": "our DFT code", "energy_above_hull_meV_per_atom": 22, "magnetic_order_without_4f_moments": "none"}, "notes_on_the_results": {"notes": ["Every transition is moved up by 0.82 eV, which makes the least direct gap 2.00 eV, as in HSE06. The band gap in HSE06 is 1.92 eV, and without phonons nothing is absorbed between the two.", "The transition across r²SCAN+rVV10's least direct gap, at the zone-boundary point k = (1, 0, −0.5), is forbidden or nearly so: its Kane energy 2|p|²/m is under 0.01 eV. The first transition at that point whose mean Kane energy is 1 eV or more lies 2.59 eV higher.", "Some polarisation reaches 1 per μm at 2.19 eV, and at 2.61 eV all of them do, a spread of 0.43 eV. The first polarisation lies along b and the last nearly perpendicular to the bc plane, 90° apart.", "Up to 9 eV, the mean ε₂, smoothed by 0.1 eV, has peaks of 7.3 at 3.6 eV and 8.1 at 4.3 eV.", "Light of 589 nm lies above the direct gap, so the index there is the real part of a complex one, which we haven't tested and which can change fast with the wavelength. The mean index rises by 0.3054 from 656 to 486 nm, for an Abbe number of 6.2, which doesn't count, since the crystal absorbs at or near those wavelengths.", "Sunlight (AM1.5G) offers 16.4 mA/cm² above the band gap of 1.92 eV, of which a film 500 nm thick on a mirror, with no reflection at its front, absorbs 9.9 by direct transitions. With only the radiative loss of a perfect absorber with that gap, a film's efficiency would be 14.6%.", "Local fields would lower the index and the absorption most for light polarised perpendicular to its layers. In our tests on four layered semiconductors, that index less the one within the layers was 0.2 to 0.6 too high, so a large birefringence may be half the real one, and a small one many times too small or of the wrong sign. If p, d or f levels of Pa form a band edge, spin–orbit coupling mixes them, which can brighten a weak or forbidden transition, though not one that parity forbids, and can shrink the spread between polarisations. The 4f electrons of Tm are held in the core, so every transition from or to them is missing, and the real crystal can absorb light below these onsets. r²SCAN+rVV10 misplaces the f levels of Pa, so the transitions from or to them are unreliable.", "Spin–orbit coupling, which is left out, narrows the least direct gap by an estimated 0.18 eV, and may move the onsets by as much. The absorption at 589 nm could then be much stronger.", "The remaining notes are on the crystal's structure and ground state.", "The ground state's band edges weren't searched for again with spin–orbit coupling, so its gap with that may be too wide."]}, "run_times": {"this_property": ["Our DFT code, HSE06 single point with band energies (6 atoms, 108 k-points, bands at 5 k-points): 3.3 min on 16 vCPUs (Intel Xeon).", "Our DFT code, r²SCAN+rVV10 single point with independent-particle optics (6 atoms, 96 k-points, 48-point k-mesh for the optics, 93 bands, k·p interpolation between the k-points): 80 s on 4 vCPUs (Intel Xeon).", "Our DFT code, r²SCAN+rVV10 single point with independent-particle optics (6 atoms, 96 k-points, 1 k-point for the optics, 28 empty bands): 36 s on 4 vCPUs (Intel Xeon).", "Together these used 60 vCPU-minutes."]}}